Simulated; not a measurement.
{"fragment": "Al(CH3CH(CH2)CH3)F", "formula": "AlC4H9F", "abbreviations": {"CH3CH(CH2)CH3": "isobutyl, C4H9"}, "face": "RuAl(110)", "about": "Part of a network of reactions for the thermal atomic layer deposition of RuAl on itself. The slab was cut from the crystal at rev-vdW-DF2's lattice (a = 2.993 Å), and is 6.3 Å thick, with its lowest 50% of atoms held and Al and Ru outermost. In rev-vdW-DF2 its surface energy is 42% above that of the lowest face that was tried, (100), at chemical potentials midway between those of the film's equilibria with its two neighbouring solids. In rev-vdW-DF2's tests of this slab with Cl, CO and an adatom, a finer k-mesh than the energies' moved an energy of adsorption by up to 0.007 eV (0.4%), a wider cell (where the site was the same) by 0.01 eV (0.6%), and more held layers by 0.05 eV (2.7%), where the percentages are of those energies' mean size. The clean slab has no moment in rev-vdW-DF2, but r²SCAN+rVV10 has a magnetic state that is 1 meV an atom lower, which isn't used.", "method": "Plane-wave PAW DFT. rev-vdW-DF2 made the structures and vibrations, from starts that learned potentials proposed, and r²SCAN+rVV10, optB88-vdW and RPBE are single points on those structures. optB88-vdW is close kin to rev-vdW-DF2, so their agreement shows little, and RPBE has no dispersion, so it binds large fragments too weakly. A star marks what is adsorbed. Each fragment is alone in its cell on a clean face, where a film that grows is crowded and rough. Energies are electronic, with no zero-point energy unless they say so. The slab is Al32Ru32, with its lowest 32 atoms held, in a cell of 1.01 nm² by 25 Å, with a dipole correction. Its k-mesh is 2×2 shifted for structures and 3×3 for energies, which are extrapolated from a Gaussian smearing of 0.2 eV. Each energy had a search for lower electronic states. rev-vdW-DF2's also tested for a magnet, and the other methods have spin only where it found one. Free molecules and solids were relaxed in rev-vdW-DF2 too, in cells and meshes of their own, and each method has one cutoff for them and the slab. Atoms count as bonded within 1.22 times the sum of their covalent radii plus 0.1 Å, and hollows of different stacking aren't told apart. Wavenumbers are with the slab held still, so by the reduced mass the stretch of a bond to one of its atoms is too low, by up to about half where that atom is much the lighter.", "search": "The learned potential PET-MAD relaxed 112 starts, which were made by docking it at random sites. It then tried 96 changes to the lowest. Another learned potential relaxed 144 more starts. DFT relaxed 5 of the proposed structures.", "known_errors": ["Against 9 binding energies of H, O and small molecules on Ru, Rh and Ir, derived from measurements, the mean absolute error was 0.33 eV (29% of the mean size) in rev-vdW-DF2, 0.49 (43%) in r²SCAN+rVV10, 0.33 (29%) in optB88-vdW and 0.29 (25%) in RPBE. In rev-vdW-DF2, all of them were too strong. RPBE's error is mostly that of NH₃ and two alkanes, which it binds too weakly or not at all. In rev-vdW-DF2, 7 differences between them of over 0.2 eV (0.61 on average) were 25% off, and 100% had the right sign. So rev-vdW-DF2 missed our pass mark (0.2 eV and 25%, with differences under 50% off and 85% right in sign). Trends between faces are barely tested. No measured case had a halogen, a precursor or a large ligand, or was on Mo or a compound.", "In all 26 whole reactions that were checked against tabulated enthalpies (of metal halides, carbonyls and RuO₄), all four methods put the way from the gaseous precursor to the film too far uphill, by a mean 1.6 to 1.9 eV a molecule (47% to 57% of the mean size). Their spread doesn't show this error, and how it's shared among the steps is unknown.", "A random 75 early fragments were searched again, about three times as hard and from another seed. In rev-vdW-DF2 that found a state over 0.1 eV lower (3% of a mean formation energy) in 6 of them, by at most 0.8 eV. The larger ones among them had had about 50 to 65 starts on PET-MAD, where later ones have 112."], "first_starts_that_became_something_else_on_PET-MAD": {"AlF* + CH3CH(CH2)CH3*": 3}, "formation_energy_eV": {"reaction": "Al(solid) + 4 CH4(g) + HF(g) → Al(CH3CH(CH2)CH3)F* + 4 H2(g)", "rev-vdW-DF2": -0.6, "r²SCAN+rVV10": -0.59, "optB88-vdW": -0.76, "RPBE": 1.08, "range": "1.84 eV, 243% of their mean size (0.17 eV without RPBE)", "signs": "differ, but only by RPBE's"}, "in_rev-vdW-DF2": {"bonded": "Al to 2 Al and 2 Ru; C to 1 Ru", "bonds_to_the_slab_Å": {"Al1–Ru(s)": [2.45, 2.45], "Al1–Al(s)": [2.77, 3.01], "C2–Ru(s)": [2.37]}, "own_bonds_Å": {"Al1–C2": 2.19, "C2–C5": 1.55, "C5–C7": 1.52, "C5–C11": 1.54, "Al1–F15": 1.68}, "bader_charge_e": 0.64, "bader_charges_e": {"Al1": 1.98, "C2": -0.47, "C5": 0.08, "C7": 0.02, "C11": 0.02, "F15": -0.88}, "work_function_eV": {"clean": 4.91, "with_it": 4.79}, "d_band_centre_of_the_bonded_atoms_when_clean_eV": -0.83, "largest_move_of_a_slab_atom_Å": 0.21, "wavenumbers_cm-1": "29 60 75 91 114 139 170 186 217 255 276 288 341 406 430 519 582 783 797 846 916 939 991 1061 1118 1161 1189 1275 1282 1308 1357 1360 1410 1420 1443 1454 2616 2718 2901 2932 2937 2965 2996 3016 3020", "poses_and_their_eV_above_it_on_the_structures_mesh": [["Al to 2 Al and 2 Ru; C to 1 Ru", 0.0], ["Al to 2 Al and 2 Ru; C to 1 Ru", 0.03], ["Al to 2 Al and 2 Ru", 0.07], ["Al to 2 Al and 2 Ru; F to 1 Al", 0.11], ["Al to 1 Al and 2 Ru", 0.2]], "structure_Å": "Al1 0.00 0.00 1.95; C2 -0.47 -2.08 2.45; H3 0.34 -1.65 3.10; H4 -0.02 -3.07 2.30; C5 -1.72 -2.24 3.35; H6 -2.42 -1.40 3.17; C7 -2.45 -3.54 3.03; H8 -3.37 -3.66 3.63; H9 -1.81 -4.41 3.18; H10 -2.83 -3.55 1.96; C11 -1.33 -2.22 4.83; H12 -0.85 -1.27 5.09; H13 -0.63 -3.04 5.05; H14 -2.22 -2.35 5.47; F15 -0.22 0.68 3.47; Al(s) 1.79 -1.40 -0.02; Al(s) -1.64 1.00 -0.05; Ru(s) 1.00 1.09 0.00; Ru(s) -0.81 -1.48 0.18"}, "run_times": ["a search for a fragment's poses with the learned potential PET-MAD (79 atoms): 471 s on 16 vCPUs (AMD EPYC).", "relaxations with a learned potential, and not DFT (79 atoms): 31 s on one shared H100.", "rev-vdW-DF2 relaxation of a slab, 6 runs (64 to 79 atoms): 22 to 348 s each on 16 vCPUs (AMD EPYC, Intel Xeon).", "rev-vdW-DF2 single point on a slab, with a search for lower electronic states, 4 runs (64 to 79 atoms): 15 to 615 s each on 16 vCPUs (AMD EPYC, Intel Xeon).", "r²SCAN+rVV10 single point on a slab, with a search for lower electronic states, 2 runs (64 to 79 atoms): 202 to 237 s each on 16 vCPUs (Intel Xeon).", "optB88-vdW single point on a slab, with a search for lower electronic states, 2 runs (64 to 79 atoms): 29 to 54 s each on 16 vCPUs (AMD EPYC, Intel Xeon).", "RPBE single point on a slab, with a search for lower electronic states, 2 runs (64 to 79 atoms): 24 to 41 s each on 16 vCPUs (AMD EPYC, Intel Xeon).", "rev-vdW-DF2 force constants of an adsorbate by finite differences in the DFT code, 3 runs (79 atoms): 297 to 768 s each on 16 vCPUs (AMD EPYC, Intel Xeon)."]}